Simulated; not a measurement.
{"formula": "Cr2GaC", "space_group": "P6_3/mmc", "property": "the elastic constants, and the bulk, shear and Young's moduli, in a hybrid", "method": {"name": "small strains in a hybrid, starting from the crystal as relaxed in r²SCANh", "program": "dft", "run_in": "r²SCANh", "in_general": "The crystal is strained slightly along each independent direction, in the hybrid that relaxed it and its own magnetic order. Each cell's atoms are relaxed on a coarse k-mesh, and r²SCAN's change of stress on a fine one corrects for that, except in a magnetic or correlated insulator, or where a strain nearly closes r²SCAN's gap. The moduli are Hill's means at 0 K. The DFT code relaxes the crystal and each strained cell's atoms, and gives the stresses. Our own scripts combine them and fit the constants.", "caveats": ["Those differ slightly, which adds to the error of any difference between the runs, and can by itself fail a check."]}, "caution": "Some of these results are doubtful; see the notes after them.", "values": {"bulk_modulus_in_GPa": 126, "shear_modulus_in_GPa": 99, "Young's_modulus_in_GPa": 235}, "structure": {"cell": {"a": 2.971, "c": 12.63}, "sites": [["Cr", "4f", "1/3", "2/3", 0.5841], ["Ga", "2c", "1/3", "2/3", 0.25], ["C", "2a", 0, 0, 0]], "relaxed_in": "r²SCANh", "starting_structure": "a calculated one from the Materials Project"}, "notes_on_the_results": {"notes": ["The DFT code strained the relaxed crystal in r²SCANh. Its largest moment is 2.16 μB. Its stresses are corrected for a coarse k-mesh by runs of r²SCAN. r²SCAN has next to no gap there, so a second coarse mesh checks that correction. With unscreened exchange a metal's shear constants may be further off. HSE06 is poor for d metals. In a magnetic alloy or element, r²SCANh has several states of the d orbitals, and one of lower symmetry may lie below this one. In our tests in HSE06 one did in four of eight such metals, by 0.04 to 0.21 eV per atom.", "Elastic constants in GPa (atoms relaxed under strains of about 2%, x along a and y in the plane of a and b): C₁₁ = 267, C₁₂ = 77.9, C₁₃ = 47.0, C₃₃ = 260, C₄₄ = 97.0.", "A polycrystal, by Hill's mean: bulk modulus 126 GPa, shear modulus 98.9 GPa, Young's modulus 235 GPa, Poisson's ratio 0.19.", "With 300 k-points on the coarse mesh in place of 162, the bulk and shear moduli are 108 and 99.0 GPa, and single strains' stiffnesses move by up to 16%.", "Held at r²SCANh's lattice and not its own, and with its atoms relaxed, r²SCAN gives a bulk modulus of 132 GPa and a shear modulus of 90.2 GPa."], "on_the_method": {"caveats": ["The DFT code strained the relaxed crystal in r²SCANh. Its largest moment is 2.16 μB. Its stresses are corrected for a coarse k-mesh by runs of r²SCAN.", "With 300 k-points on the coarse mesh in place of 162, the bulk and shear moduli are 108 and 99.0 GPa, and single strains' stiffnesses move by up to 16%.", "r²SCAN has next to no gap there, so a second coarse mesh checks that correction. With unscreened exchange a metal's shear constants may be further off. HSE06 is poor for d metals. In a magnetic alloy or element, r²SCANh has several states of the d orbitals, and one of lower symmetry may lie below this one. In our tests in HSE06 one did in four of eight such metals, by 0.04 to 0.21 eV per atom."]}}, "run_times": {"this_calculation": ["r²SCAN relaxation in a fixed cell for the elastic constants, 5 runs (8 atoms, 3,174 k-points, spin-polarised): from 1.7 min (3 steps) to 7.1 min (4 steps) on 16 vCPUs (AMD EPYC), summing to 18 min.", "r²SCANh relaxation in a fixed cell for the elastic constants, 5 runs (8 atoms, 162 k-points, spin-polarised): from 2.7 min to 5.4 min (both of those: 4 steps) on 16 vCPUs (AMD EPYC), summing to 20 min.", "r²SCAN single point for the elastic constants, 9 runs (8 atoms, spin-polarised): from 13 s (162 k-points) to 26 s (300 k-points) on 4 vCPUs, summing to 2.6 min.", "r²SCAN single point for the elastic constants, 5 runs (8 atoms, 3,174 k-points, spin-polarised): 29 s to 1.9 min each on 16 vCPUs, summing to 5.9 min.", "r²SCANh single point for the elastic constants, 4 runs (8 atoms, 300 k-points, spin-polarised): 66 s to 4.1 min each on 16 vCPUs (AMD EPYC), summing to 8.9 min.", "Together these used 14 vCPU-hours."]}}